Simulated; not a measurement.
{"formula": "Zn2GeSiP4", "space_group": "I-4", "property": "Seebeck coefficient against doping and temperature", "of": {"carriers": "holes"}, "method": {"name": "Boltzmann equation at a constant relaxation time, on r²SCAN's bands with spin–orbit coupling", "program": "The DFT code and BoltzTraP2 26.3.1"}, "notes": ["BoltzTraP2 interpolated the bands from 435 k-points that symmetry leaves distinct, and misses further points near the edges by about 2 meV.", "Each mass is that of one parabolic band with as many holes and the same conductivity or Seebeck coefficient.", "The values without an axis are for grains of all orientations side by side.", "While one sign of carrier conducts, the coefficient depends on how the relaxation time changes with energy, and not on its length. The second set of values has scattering in proportion to the density of states, which in doped crystals missed measurements by more, nearly always falling short, and sometimes had the wrong sign.", "The highest power factor is sought among the dopings of 10¹⁷ to 10²¹ per cm³ that give the coefficient the carriers' own sign, and leave the Fermi level within 0.5 eV of the gap.", "Doping only moves the Fermi level in the static crystal's bands, which is crude at 10²¹ per cm³. Phonon drag and polarons are left out, and whether the crystal can be so doped or so heated isn't calculated.", "The remaining notes are on the crystal's structure and ground state.", "The gap in r²SCAN is typically 20 to 30% too narrow, by our tests."], "caution": "Some of these results are doubtful; see the notes after them.", "values": {"net_doping_per_cm3": [1e+18, 1e+19, 1e+20, 1e+21], "seebeck_coefficient_microvolt_per_K": {"300 K": [507, 318, 159, 48], "600 K": [632, 435, 247, 93], "900 K": [693, 496, 301, 129]}, "seebeck_coefficient_with_scattering_by_density_of_states_microvolt_per_K": {"300 K": [365, 189, 86, 25], "600 K": [523, 329, 164, 50], "900 K": [602, 406, 221, 73]}, "seebeck_coefficient_by_axis_microvolt_per_K": {"a": {"300 K": [510, 319, 159, 48], "600 K": [633, 436, 247, 93], "900 K": [693, 496, 302, 129]}, "c": {"300 K": [502, 315, 159, 49], "600 K": [631, 434, 246, 92], "900 K": [692, 495, 301, 129]}}, "conductivity_over_relaxation_time_1e18_per_ohm_m_s": {"300 K": [0.059, 0.59, 5.8, 54], "600 K": [0.057, 0.57, 5.6, 52], "900 K": [0.054, 0.54, 5.3, 49]}, "conductivity_over_relaxation_time_by_axis_1e18_per_ohm_m_s": {"a": {"300 K": [0.057, 0.57, 5.6, 53], "600 K": [0.055, 0.55, 5.5, 51], "900 K": [0.052, 0.52, 5.2, 48]}, "c": {"300 K": [0.064, 0.63, 6.1, 57], "600 K": [0.06, 0.6, 5.9, 55], "900 K": [0.057, 0.57, 5.6, 52]}}, "undoped_seebeck_coefficient_microvolt_per_K": {"900 K": 152}, "undoped_seebeck_coefficient_with_scattering_by_density_of_states_microvolt_per_K": {"900 K": -235}, "undoped_seebeck_coefficient_by_axis_microvolt_per_K": {"a": {"900 K": 229}, "c": {"900 K": 34}}, "undoped_conductivity_over_relaxation_time_1e18_per_ohm_m_s": {"900 K": 0.0015}, "undoped_conductivity_over_relaxation_time_by_axis_1e18_per_ohm_m_s": {"a": {"900 K": 0.0013}, "c": {"900 K": 0.0018}}, "undoped_carriers_of_each_sign_per_cm3": {"900 K": 1.5e+16}, "fermi_level_below_the_valence_band_top_eV": {"300 K": [-0.07, 0.0, 0.08, 0.26], "600 K": [-0.22, -0.1, 0.04, 0.25], "900 K": [-0.39, -0.21, -0.03, 0.23]}, "conductivity_mass_in_electron_masses": {"300 K": [0.48, 0.48, 0.49, 0.52], "600 K": [0.5, 0.5, 0.5, 0.54], "900 K": [0.52, 0.52, 0.53, 0.57]}, "seebeck_mass_in_electron_masses": {"300 K": [1.1, 1.2, 1.4, 1.6], "600 K": [1.5, 1.5, 1.5, 1.6], "900 K": [1.6, 1.6, 1.6, 1.7]}, "highest_power_factor_over_relaxation_time_1e10_W_per_m_K2_s": {"300 K": 17, "600 K": 48, "900 K": 83}, "doping_at_that_power_factor_per_cm3": {"300 K": 3e+20, "600 K": 5e+20, "900 K": 8e+20}, "seebeck_coefficient_at_that_power_factor_microvolt_per_K": {"300 K": 104, "600 K": 132, "900 K": 144}, "gap_of_these_bands_eV": 1.38}, "structure": {"cell": {"a": 5.413, "c": 10.595}, "sites": [["Zn", "2a", 0, 0, 0], ["Zn", "2c", 0, 0.5, 0.25], ["Ge", "2b", 0, 0, 0.5], ["Si", "2d", 0, 0.5, 0.75], ["P", "8g", 0.2395, 0.2563, 0.6277]], "relaxed_in": "r²SCAN", "starting_structure": "a calculated one from the Open Quantum Materials Database"}, "ground_state": {"method": "r²SCAN", "program": "dft", "energy_above_hull_meV_per_atom": 0, "magnetic_order": "none"}, "notes_on_the_results": {"notes": ["The bands have a gap of 1.38 eV, against a gap of 1.39 eV without spin–orbit coupling.", "Within 0.3 eV of their top, the valence bands have maxima at Γ (one valley), at Γ (one valley, 0.06 eV lower) and at Γ (one valley, 0.11 eV lower).", "The undoped values hang on the gap, and the coefficient above all on the assumption that electrons and holes have the same relaxation time. At 900 K the two sets disagree even in its sign, so the bands alone don't settle it. At 900 K they hold only for a perfect crystal, since a real one's defects can outnumber so few carriers. At 300 and 600 K the gap is too wide for the sums to give them."], "on_the_method": {"known_error": "In our only tests with gaps over 1 eV in r²SCAN, on three oxides and TiCoSb, whose gaps reach 2.2 eV, it fell short of all 14 measured coefficients, typically by a third."}}, "run_times": {"this_property": ["r²SCAN+SOC single point with band energies, 4 runs (8 atoms, 75 k-points): from 11 s (bands at 39 k-points) to 33 s (bands at 244 k-points) on 16 vCPUs (AMD EPYC), summing to 77 s.", "BoltzTraP2, band interpolation and Boltzmann transport (8 atoms, 16 bands, 435 irreducible k-points): 26 s on 4 vCPUs (Intel Xeon).", "BoltzTraP2, band interpolation and search for valleys (8 atoms, 16 bands, 435 irreducible k-points): 30 s on 4 vCPUs (Intel Xeon).", "Together these used 24 vCPU-minutes."]}}